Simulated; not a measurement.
{"material": "amorphous La₅₈Si₂₄Hf₁₈ oxide", "family": "amorphous high-κ oxides", "design": {"base": "La", "second": "Hf", "second_percent": 18, "third": "Si", "third_percent": 24, "fourth": null, "fourth_percent": 0, "nitrogen": 0}, "nominal_atomic_percent": {"Hf": 6.64, "La": 21.4, "O": 63.1, "Si": 8.86}, "method": "One cell of this glass, which learned potentials quenched from the melt and DFT then relaxed. One cell's values scatter about the glass's. Springs kept the hot anions from pairing. So fast a quench leaves more disorder than a real glass has, and the composition may really crystallise or unmix. VASP then calculated the cells in r²SCAN+rVV10 at one k-point, without spin. A cell counts as relaxed if no force is over 0.15 eV/Å. A learned potential proposes how the ions follow a strain or a field, and directions in which it slides are pinned. That can leave one cell's modulus a fifth too high. The moduli are Voigt's averages, an upper bound. Neighbours are counted within 1.32 times the cation's usual distance to its three nearest anions, and their means are over the cations. The mean bond length averages each kind of bond's median. The formation energy is from the elements' crystals and molecules, whose runs had their own cutoff and k-meshes, with no correction. The electrons' responses are plain r²SCAN's. The spectrum is of independent electrons on a finer mesh, with the empty bands raised by HSE06's shift. Tauc's line is fitted where α is 30,000 to 200,000 per cm, and no gap is given where it ends well below the cells' lowest transitions. The index is at 633 nm, from ε∞ in a finite field, with that spectrum's dispersion.", "check_against_measurements": {"summary": "Against measurements on dense films and bulk glasses of oxides and oxynitrides, this method's mean error, and its root-mean-square error in a change, were: density 1% low and 5% (45 cases); Young's modulus 18% low and 21% (29 cases); index 1% high and 3% (34 cases); dielectric constant κ 3% low and 37% (76 cases); Tauc gap 13% low and 23% (31 cases, and 1 with no value). Over amorphous materials of all sorts, they were 1% high and 2% for 50 bond lengths, and 1% high and 13% for 53 coordination numbers. No formation energy or thermal conductivity was compared.", "properties": {"density": {"bar": "met", "least_change_taken_as_resolved": "12%"}, "Young's modulus": {"bar": "missed, with an error in a change of 21% (23% among films), against a bar of 11% and 64% for predicting no change", "least_change_taken_as_resolved": "26%"}, "refractive index": {"bar": "missed, with an error in a change of 4.1% among films, against a bar of 3.5% and 19% for predicting no change", "least_change_taken_as_resolved": "7%"}, "dielectric constant κ": {"bar": "missed, with an error in a change of 37% (45% among films), against a bar of 15% and 90% for predicting no change", "least_change_taken_as_resolved": "57%"}, "Tauc gap": {"bar": "missed, with an error in a change of 23%, against a bar of 9% and 39% for predicting no change", "least_change_taken_as_resolved": "26%"}, "mean bond length": {"bar": "missed, with an error in a change of 2.7% among films, against a bar of 2% and 22% for predicting no change", "least_change_taken_as_resolved": "4%"}, "mean coordination number": {"bar": "missed, with an error in a change of 13% (15% among films), against a bar of 10% and 69% for predicting no change", "least_change_taken_as_resolved": "17%"}}}, "known_limit": "In the comparison with measurements, five of nine films with much La or Zr had a calculated κ of 1.6 to 1.8 times the measured one, though two of LaLuO₃ had a third too little. So a rise in κ that comes from adding either may not be real.", "atoms_in_the_cell": {"Hf": 7, "La": 22, "O": 65, "Si": 9}, "density_g_per_cm3": 6.21, "youngs_modulus_gpa": 92.174, "mean_coordination": 6.316, "mean_bond_length_angstrom": 2.301, "formation_energy_ev_per_atom": -3.628, "bulk_modulus_gpa": 81.768, "shear_modulus_gpa": 35.124, "failures": [], "structure_from_the_learned_potential": {"cubic_cell_side_angstrom": 11.514, "positions_angstrom": {"Hf": [[8.998, 1.177, 5.251], [4.122, 7.667, 4.012], [4.14, 4.673, 10.417], [0.958, 7.252, 4.368], [10.736, 6.578, 7.109], [11.314, 9.689, 6.085], [7.498, 5.744, 9.143]], "La": [[2.656, 3.409, 3.767], [7.764, 8.003, 5.883], [2.037, 10.759, 3.492], [6.027, 10.718, 3.285], [5.727, 8.631, 9.698], [8.894, 10.846, 8.623], [4.67, 6.131, 6.999], [3.637, 10.201, 6.866], [2.115, 7.636, 9.15], [1.079, 1.511, 6.65], [9.866, 4.832, 4.212], [9.976, 7.772, 10.817], [3.108, 8.128, 0.741], [9.955, 3.363, 8.44], [7.534, 6.971, 1.694], [10.564, 1.162, 0.072], [6.972, 2.95, 2.853], [0.686, 5.055, 0.869], [3.249, 0.379, 10.286], [9.592, 10.016, 2.853], [4.492, 2.6, 7.458], [6.762, 2.028, 10.57]], "O": [[10.124, 10.999, 5.078], [1.768, 9.873, 8.745], [5.628, 1.32, 1.522], [3.981, 8.154, 7.939], [5.429, 4.706, 0.565], [2.308, 8.173, 2.995], [9.458, 6.314, 8.705], [3.714, 1.295, 3.348], [11.226, 11.057, 7.769], [3.865, 10.797, 1.799], [8.583, 2.852, 0.947], [8.152, 9.416, 10.39], [6.662, 9.433, 1.134], [10.149, 1.822, 6.762], [7.817, 4.108, 7.704], [7.728, 0.688, 3.669], [7.64, 9.026, 3.779], [4.911, 6.823, 2.246], [10.079, 2.246, 3.788], [8.229, 4.136, 10.302], [1.075, 1.53, 4.208], [6.116, 10.161, 7.811], [4.825, 4.242, 3.098], [9.479, 8.205, 1.452], [0.879, 3.126, 8.401], [3.951, 6.745, 10.506], [2.863, 6.573, 5.049], [2.002, 4.475, 10.451], [0.167, 9.151, 4.087], [1.028, 7.364, 11.361], [10.626, 4.725, 6.487], [5.596, 7.347, 5.245], [7.853, 11.468, 6.474], [7.398, 6.881, 10.781], [0.577, 5.616, 3.315], [0.846, 0.45, 10.084], [7.983, 3.091, 5.209], [10.83, 9.87, 10.009], [0.431, 2.922, 2.072], [7.913, 5.036, 2.877], [5.752, 4.194, 6.062], [3.094, 0.77, 7.956], [9.652, 5.502, 0.68], [10.668, 3.498, 10.973], [4.095, 9.619, 4.461], [2.765, 3.006, 5.906], [8.71, 11.176, 0.821], [4.484, 2.633, 9.99], [9.819, 8.687, 7.126], [9.119, 1.295, 9.758], [6.487, 11.254, 10.701], [5.601, 4.939, 9.085], [6.705, 7.176, 7.942], [0.849, 7.842, 6.516], [10.437, 6.966, 5.054], [6.435, 1.278, 8.242], [5.233, 0.423, 6.032], [3.101, 4.765, 8.302], [8.001, 5.692, 5.657], [0.656, 5.789, 8.527], [1.596, 10.721, 5.804], [2.994, 1.564, 0.757], [3.728, 9.532, 10.578], [3.008, 5.238, 1.422], [11.315, 0.318, 2.295]], "Si": [[9.24, 4.06, 0.065], [7.362, 4.283, 6.159], [0.452, 10.67, 9.184], [4.565, 5.215, 1.849], [6.369, 0.109, 7.121], [11.448, 1.76, 3.079], [7.509, 10.35, 0.09], [1.59, 4.47, 8.861], [4.052, 0.948, 1.785]]}}, "structure_relaxed_by_dft": {"cubic_cell_side_angstrom": 11.439, "positions_angstrom": {"Hf": [[8.919, 1.132, 5.26], [4.131, 7.392, 3.868], [4.008, 4.613, 10.383], [0.959, 7.074, 4.338], [10.431, 6.313, 6.877], [11.214, 9.542, 6.058], [7.374, 5.685, 9.14]], "La": [[2.662, 3.798, 3.963], [7.529, 8.161, 5.967], [2.041, 10.475, 3.457], [6.001, 10.678, 3.224], [5.654, 8.594, 9.718], [8.882, 10.997, 8.528], [4.653, 6.03, 6.956], [3.571, 10.072, 6.829], [1.932, 7.348, 8.846], [0.998, 1.465, 6.481], [9.845, 4.619, 3.995], [9.844, 7.686, 10.665], [2.843, 8.03, 0.557], [9.862, 3.33, 8.488], [7.503, 7.04, 1.796], [10.528, 1.197, 0.192], [6.675, 3.086, 2.982], [0.65, 4.955, 0.817], [3.246, 0.497, 10.304], [9.553, 9.934, 2.84], [4.522, 2.521, 7.39], [6.733, 2.088, 10.562]], "O": [[10.092, 10.889, 5.081], [1.791, 9.651, 8.751], [5.695, 1.515, 1.257], [3.854, 8.024, 7.813], [5.408, 4.632, 0.633], [2.275, 7.959, 2.908], [9.335, 6.155, 8.632], [4.312, 2.325, 3.193], [11.26, 10.921, 7.719], [3.872, 11.299, 2.215], [8.495, 2.878, 1.126], [8.101, 9.389, 10.255], [6.661, 9.486, 1.123], [9.758, 1.533, 7.04], [7.712, 3.993, 7.738], [7.67, 0.805, 3.654], [7.587, 8.923, 3.723], [4.86, 7.122, 1.837], [10.463, 2.058, 4.234], [8.137, 4.158, 10.364], [1.537, 1.492, 3.961], [5.985, 9.978, 7.685], [4.582, 5.117, 3.255], [9.456, 8.193, 1.414], [0.855, 2.874, 8.35], [3.845, 6.697, 10.302], [2.826, 6.396, 5.036], [1.909, 4.293, 10.345], [0.148, 8.975, 4.079], [0.852, 7.171, 11.091], [10.576, 4.437, 6.304], [5.569, 7.197, 5.165], [7.756, 11.094, 6.264], [7.306, 6.865, 10.747], [0.766, 5.372, 3.269], [0.864, 0.317, 10.153], [8.102, 3.134, 5.173], [10.729, 9.722, 9.892], [0.149, 2.84, 2.029], [7.748, 5.09, 3.004], [5.847, 4.174, 5.9], [3.073, 0.726, 7.903], [9.59, 5.468, 0.869], [10.554, 3.519, 10.958], [4.091, 9.383, 4.323], [2.71, 3.022, 6.007], [8.737, 11.135, 0.796], [4.434, 2.599, 9.868], [9.683, 8.513, 6.948], [9.064, 1.376, 9.827], [6.504, 11.249, 10.564], [5.515, 4.837, 9.051], [6.575, 7.123, 7.953], [0.724, 7.609, 6.473], [10.428, 6.688, 4.811], [6.513, 1.163, 8.055], [5.174, 0.345, 5.886], [3.007, 4.723, 8.243], [8.198, 5.748, 5.892], [0.464, 5.491, 8.384], [1.581, 10.592, 5.718], [2.993, 1.893, 0.8], [3.798, 9.647, 10.739], [3.016, 5.345, 1.086], [11.348, 0.213, 2.363]], "Si": [[9.138, 4.055, 0.209], [7.453, 4.301, 6.162], [0.497, 10.508, 9.169], [4.514, 5.48, 1.686], [6.317, 11.417, 6.967], [0.154, 1.656, 3.124], [7.519, 10.345, 0.039], [1.509, 4.273, 8.748], [4.145, 1.448, 1.822]]}}, "run_times": ["melt and quench on the learned potential PET-MAD-S 1.6 (with VASP's single points, to correct its pressure), 6 runs (100 to 103 atoms): 6,574 to 8,392 s each on 4 vCPUs (AMD EPYC).", "r²SCAN+rVV10 relaxation in VASP, 6 runs (100 to 103 atoms): 349 to 3,306 s each on 16 vCPUs (AMD EPYC, Intel Xeon).", "r²SCAN response to a field in VASP, 4 runs (100 to 103 atoms): 1,968 to 4,030 s each on 16 vCPUs (AMD EPYC, Intel Xeon).", "r²SCAN+rVV10 force constants in VASP, 4 runs (100 to 103 atoms): 858 to 2,227 s each on 16 vCPUs (AMD EPYC, Intel Xeon).", "r²SCAN+rVV10 elastic constants in VASP, 6 runs (100 to 103 atoms): 1,365 to 3,761 s each on 16 vCPUs (AMD EPYC).", "HSE06 levels in VASP, 4 runs (100 to 103 atoms): 308 to 550 s each on 16 vCPUs (AMD EPYC, Intel Xeon).", "r²SCAN optical spectrum in VASP, 4 runs (100 to 103 atoms): 916 to 1,964 s each on 16 vCPUs (AMD EPYC, Intel Xeon)."]}